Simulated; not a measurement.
{"formula": "Ti4W2Ga3C3", "space_group": "C2/c", "property": "orbital make-up of the electronic states", "method": {"name": "r²SCAN, with Löwdin's projections of the states", "program": "our DFT code", "known_error": "In our tests on 61 crystals, our DFT code and VASP agreed within 0.05 eV on a centre and 1 point on a share nine times in ten, but another choice of orbitals often changes a share by 10 to 60% of itself, and typically moves a centre by 0.1 eV, or by 0.3 for an early metal's d and 0.7 for a metal's p."}, "notes": ["Our DFT code projects the states on free atoms' orbitals, made orthogonal by Löwdin's method, and our own script averages over energy, so counts and shares are approximate.", "A shell's centre is the mean energy of the middle 80% of its filled states, over all its element's atoms, and its marks are the means around their 10% and 90% points. Its count includes its share of the bonds, so a formally empty shell has one too.", "Energies are from the Fermi level, and states are counted down to −17 eV. A shell may have gaps between its marks, so its centre is a mean and needn't be a level. Weight in a distant band can pull a mark far out, and the centre too.", "Densities of states are of both spins, and are converged to about 5%, except beside narrow peaks and in dips. Those at the Fermi level are averaged over about 0.1 eV, so beside a steep edge they take in its tail.", "The rest of the states lies in shells that aren't named, such as most elements' outer s, or in no orbital, as between the atoms. Most metals' empty p shells aren't projected on, so their neighbours' counts and shares take in part of that weight.", "These states are calculated without spin–orbit coupling, which would split W 5d."], "values": {"filled_shells": {"Ti 3d": {"electrons_per_atom": 2.9, "centre_eV": -2.75, "lower_mark_eV": -7.1, "upper_mark_eV": -0.6}, "W 5d": {"electrons_per_atom": 4.9, "centre_eV": -3.7, "lower_mark_eV": null, "upper_mark_eV": -0.9}, "Ga 4s": {"electrons_per_atom": 1.2, "centre_eV": -6.55, "lower_mark_eV": -9.4, "upper_mark_eV": -3.1}, "Ga 4p": {"electrons_per_atom": 2.3, "centre_eV": -3.29, "lower_mark_eV": -7.8, "upper_mark_eV": -1.3}, "C 2p": {"electrons_per_atom": 3.3, "centre_eV": -4.73, "lower_mark_eV": -6.3, "upper_mark_eV": -2.8}}, "states_at_the_fermi_level_per_eV_per_atom": 0.31, "mean_states_per_eV_per_atom_in_ranges_from_the_fermi_level": {"−1.5 to 0 eV": 0.35, "−0.3 to 0 eV": 0.25, "0 to 0.3 eV": 0.43, "0 to 1.5 eV": 0.57}, "shares_at_the_fermi_level_percent": {"Ti 3d": 57, "W 5d": 25, "Ga 4p": 10, "C 2p": 4, "Ga 4s": 1, "the rest": 3}, "states_at_the_fermi_level_per_eV_per_atom_of_its_element": {"Ti 3d": 0.53, "W 5d": 0.47, "Ga 4s": 0.008, "Ga 4p": 0.13, "C 2p": 0.051}}, "structure": {"cell": {"a": 9.107, "b": 5.267, "c": 13.634, "beta": 102.86}, "sites": [["Ti", "8f", 0.1131, 0.0798, 0.0908], ["Ti", "8f", 0.2181, 0.0861, 0.4093], ["W", "8f", 0.0584, 0.4139, 0.9164], ["Ga", "4e", 0, 0.8977, 0.25], ["Ga", "8f", 0.1572, 0.4266, 0.2492], ["C", "4c", 0.25, 0.25, 0], ["C", "8f", 0.0842, 0.2474, 0.5]], "relaxed_in": "r²SCAN", "starting_structure": "a calculated one from the Open Quantum Materials Database"}, "ground_state": {"method": "r²SCAN", "program": "our DFT code", "energy_above_hull_meV_per_atom": 0, "magnetic_order": "none"}, "notes_on_the_results": {"notes": ["Part of W 5d lies far down, among the s bands, which pull its lower mark down to −8.2 eV, so that isn't given as a value.", "Within 1.5 eV of the Fermi level the density of states, per eV and atom and averaged over about 0.1 eV, is highest (0.75) at +1.45 eV. Within 1.5 eV of the Fermi level it is lowest (0.24) at −0.25 eV."]}, "run_times": {"this_property": ["Our DFT code, r²SCAN single point with density of states (24 atoms, 192 k-points, 1,125-point k-mesh for the density of states): 1.9 min on 16 vCPUs (AMD EPYC)."]}}